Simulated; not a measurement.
{"formula": "EuAlF5", "space_group": "Immm", "property": "band gap", "method": {"name": "HSE06, without phonons or spin–orbit coupling", "program": "our DFT code", "known_error": "In our tests on three rock-salt chalcogenides of divalent europium, HSE06's gap was 1 to 1.5 eV narrower than the measured one, and we have no test on its other compounds."}, "notes": ["With divalent europium this gap depends on the code: VASP's is usually about 0.3 eV narrower than our DFT code's.", "HSE06 with spin–orbit coupling isn't set up here for magnets.", "Coordinates of k are in the reciprocal axes of the conventional cell.", "The remaining notes are on the crystal's structure and ground state.", "r²SCAN can make the volume of a compound of divalent Eu 5% too small.", "Going by its formulas, the lowest mixture of competing phases holds more trivalent Eu than the crystal does. r²SCAN binds that ion too weakly, and so puts the crystal too low against that mixture, by up to about 30 meV per atom.", "r²SCAN puts europium's filled 4f states too high, so the real gap may be much wider than r²SCAN's.", "r²SCAN can choose the wrong magnetic order, or give one to a crystal that really has none."], "caution": "The crystal's structure or ground state is in some doubt; see the notes after the results.", "structure": {"cell": {"a": 3.781, "b": 6.716, "c": 8.27}, "sites": [["Eu", "2a", 0, 0, 0], ["Al", "2c", 0.5, 0.5, 0], ["F", "2d", 0.5, 0, 0.5], ["F", "4h", 0, 0.2702, 0.5], ["F", "4i", 0, 0, 0.2872]], "relaxed_in": "r²SCAN", "starting_structure": "a calculated one, made by putting other elements into a structure from the Materials Project or the Crystallography Open Database and relaxing it with the learned potential PET-OMat"}, "values": {"band_gap_eV": 3.2, "gap_type": "direct", "valence_top_at": "Γ", "conduction_bottom_at": "Γ", "least_direct_gap_eV": 3.2, "band_gap_with_spin_orbit_eV": null}, "ground_state": {"method": "r²SCAN", "program": "our DFT code", "energy_above_hull_meV_per_atom": 57, "band_gap_eV": 0.81, "magnetic_order": "ferromagnetic", "kind_of_order_is_decided_in_this_method": false}, "notes_on_the_results": {"notes": ["Both edges belong to the majority spin.", "The valence bands are as high at the zone-boundary point k = (0, 0, 1), to within 0.01 eV.", "The remaining notes are on the crystal's structure and ground state.", "The crystal lies 57 meV per atom above another structure of this formula, one built by analogy with a form of BaAlF₅, in space group P2_12_12_1.", "The magnetic order is undecided, since the lowest states are too close to rank with confidence.", "The gap depends on the order: in r²SCAN and on the same k-points, another state, with opposed spins and no net moment, has a gap that is 0.14 eV wider."]}, "run_times": {"this_property": ["Our DFT code, HSE06 single point with band energies (7 atoms, 81 k-points, bands at 5 k-points, spin-polarised): 12 s on 16 vCPUs (Intel Xeon)."]}}